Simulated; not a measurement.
{"formula": "K2PbCuF8", "space_group": "P-1", "property": "relaxed structure and formation energy", "method": {"name": "r²SCAN", "program": "dft", "known_error": "On oxides and halides in our tests, it missed measured formation enthalpies by 0.07 eV per atom and volumes by 1% on average. Its competing phases and elements may have used any of our builds. Put on one zero, their energies agreed within 0.13 meV per atom in nine of ten, but about one magnetic run in fifty ended in another state."}, "notes": ["A learned potential took the relaxation's first steps, and DFT finished it. No distortion of lower symmetry was looked for, except any that an order of spins or orbitals brings, so the crystal may be unstable against one.", "The values with spin–orbit coupling rest on a further run, with no atom moved and the spins started along c. All the others leave it out. In our tests on four compounds of Pb, formation energies lay 0.12 eV per atom below measured enthalpies on average without the coupling, and 0.03 below with it.", "The hull is built from a list of measured and predicted phases of these elements, in the same method. Most of those were relaxed by a learned potential and then loosely by DFT, which in a few left the potential's cell as it was.", "In our tests the cohesive energies of 22 transition metals missed by 0.4 eV per atom on average, and a compound carries its elements' errors in proportion.", "Without spin–orbit coupling, which lowers free atoms of Tl, Pb, Bi and Po, the cohesive energy is too high.", "A label such as F1 counts that element's sites, in the structure's order.", "The formation energy is relative to bcc K, fcc Pb, fcc Cu and F₂ molecules.", "Our list of phases has no other structure of this formula, so none was compared.", "r²SCAN can choose the wrong magnetic order, or give one to a crystal that really has none."], "caution": "Some of these results are doubtful; see the notes after them.", "values": {"formation_energy_eV_per_atom": -2.372, "energy_above_hull_meV_per_atom": 56, "cohesive_energy_eV_per_atom": 3.66, "band_gap_eV": 1.95, "gap_is_direct": false, "least_direct_gap_eV": 2.02, "density_g_per_cm3": 4.06, "volume_Å3_per_atom": 17.08, "magnetic_order": "ferromagnetic", "kind_of_order_is_decided_in_this_method": false, "net_moment_μB_per_formula_unit": 1.0, "formation_energy_with_spin_orbit_eV_per_atom": -2.348, "band_gap_with_spin_orbit_eV": 1.95, "dimensions_of_bonding": 3, "is_polar": false, "nearest_neighbours_Å": {"Cu–F": 1.82, "Pb–F": 2.05, "K–F": 2.58}, "neighbours": {"K": "7 F at 2.58 to 2.83 Å", "Pb": "6 F (2 at 2.05, 2 at 2.06 and 2 at 2.16 Å) [PbF₆ octahedron, angles 85 to 95°]", "Cu": "4 F (2 at 1.82 and 2 at 1.96 Å) [CuF₄ square]", "F1": "1 Cu at 1.96 Å, 1 Pb at 2.16 Å (Cu–F–Pb 130°) and 1 K at 2.72 Å", "F2 and F4": "1 Pb at 2.05 to 2.06 Å and 2 K at 2.63 to 2.83 Å", "F3": "1 Cu at 1.82 Å and 2 K at 2.58 and 2.61 Å"}, "shortest_distances_of_other_pairs_Å": {"Pb–Cu": 3.73, "K–K": 3.78, "K–Cu": 3.79, "K–Pb": 3.79}, "lowest_mixture_of_other_formulas": [{"formula": "K2PbF6", "space_group": "P-3m1", "share_of_atoms": 0.525, "formation_energy_eV_per_atom": -2.621, "structure_is_by_analogy": true}, {"formula": "K3Cu5F15", "space_group": "P4/mbm", "share_of_atoms": 0.383, "formation_energy_eV_per_atom": -2.174, "structure_is_by_analogy": true}, {"formula": "Pb3F8", "space_group": "Pna2_1", "share_of_atoms": 0.092, "formation_energy_eV_per_atom": -2.394, "structure_is_by_analogy": true}], "energy_above_that_mixture_meV_per_atom": 56}, "structure": {"cell": {"a": 4.776, "b": 5.825, "c": 7.465, "alpha": 82.8, "beta": 86.74, "gamma": 84.67}, "sites": [["K", "2i", 0.4062, 0.4859, 0.2593], ["Pb", "1a", 0, 0, 0], ["Cu", "1b", 0, 0, 0.5], ["F", "2i", 0.1217, 0.1039, 0.2504], ["F", "2i", 0.1246, 0.2897, 0.8397], ["F", "2i", 0.2607, 0.7517, 0.5072], ["F", "2i", 0.371, 0.8011, 0.9649]], "relaxed_in": "r²SCAN", "before_relaxation": {"source": "a calculated one from the Alexandria database", "space_group": "P-1", "cell": {"a": 4.912, "b": 5.909, "c": 7.596, "alpha": 82.15, "beta": 85.84, "gamma": 83.87}, "sites": [["K", "2i", 0.4097, 0.4817, 0.2612], ["Pb", "1a", 0, 0, 0], ["Cu", "1b", 0, 0, 0.5], ["F", "2i", 0.1149, 0.1061, 0.2499], ["F", "2i", 0.126, 0.2892, 0.8383], ["F", "2i", 0.2611, 0.7516, 0.5042], ["F", "2i", 0.3693, 0.7982, 0.9674]]}}, "notes_on_the_results": {"notes": ["Another state ties with parallel spins, which are shown by convention.", "The lowest orders that were compared lie within 1 meV per magnetic atom of each other, so in this method the crystal would order only below about 10 K, if at all, unless other pairs of spins couple more strongly.", "Through its 6 F, Pb shares corners with 2 Cu. Through its 4 F, Cu shares corners with 2 Pb. That count leaves out K.", "The magnetic order is undecided, since the lowest states are too close to rank with confidence.", "The gap depends on the order: in r²SCAN and on the same k-points, another state, with opposed spins and no net moment, has a gap that is 0.13 eV wider.", "The band gap runs from the top of the valence bands at the zone-boundary point k = (0.5, 0, 0) in the majority spin to the bottom of the conduction bands at Γ in the other. The least direct gap within one spin lies at Γ. Here k is in the reciprocal axes of the conventional cell.", "Without a U, the gap in r²SCAN of a compound with moments on an open d shell can be several times too narrow."]}, "run_times": {"relaxation_and_ground_state": ["The learned potential PET-MAD, first guess at the structure, which DFT may not use (12 atoms): 11 s on 4 vCPUs (AMD EPYC).", "r²SCAN single point, 3 runs (12 atoms, 48 k-points): from 15 s (light settings) to 40 s (spin-polarised) on 4 vCPUs (Intel Xeon), summing to 72 s.", "r²SCAN single point, 13 runs (spin-polarised): from 6 s (24 atoms, 32 k-points, light settings) to 20 s (12 atoms, 210 k-points) on 16 vCPUs, summing to 2.1 min.", "r²SCAN relaxation (12 atoms, 48 k-points, spin-polarised, 7 steps): 7 s on 16 vCPUs (AMD EPYC).", "r²SCAN single point with band energies, 2 runs (12 atoms, 224 k-points, spin-polarised): 15 s (bands at 173 k-points) and 30 s (bands at 29 k-points) on 16 vCPUs.", "r²SCAN single point with band energies (12 atoms, 32 k-points, bands at 17 k-points, spin-polarised): 20 s on 4 vCPUs (Intel Xeon).", "r²SCAN+SOC single point with band energies (12 atoms, 32 k-points, bands at 17 k-points): 16 s on 16 vCPUs (Intel Xeon).", "Together these used 59 vCPU-minutes."]}}